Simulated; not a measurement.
{"material": "amorphous SiO₂/largely crystalline HfO₂ with an oxide layer of 50% Ca and 50% Nb, at 3.6×10¹⁴ cations/cm²", "family": "thinner and thicker dipole layers between amorphous silica and largely crystalline hafnia", "design": {"dopant": "Ca", "codopant": "Nb", "share": 50, "cations": 4}, "added_cations_1e14_per_cm2": {"Ca": 1.81, "Nb": 1.81}, "method": "Learned potentials made this structure. NEP89 quenched the two films, and PET-MAD relaxed them, and then, with every mass set to 25 u, melted the middle of the stack at 5000 K, held it at 3200 K for 4.5 ps, cooled it to 1400 K in 9 ps and then to 100 K, and relaxed it. r²SCAN at 500 eV (PAW, Γ point, dipole correction) then relaxed it for up to 12 steps, towards 0.12 eV/Å. Atoms tagged 0 stayed where the potentials put them, and those tagged 2 moved as one body. The undoped stacks' and crystalline oxides' values were calculated beforehand in the DFT code, with the same PAW files. A threshold shift is the vacuum step of a blank, which is the same stack with a layer of HfO₂, less this stack's. The blank's layer has as many cations as this one. What HSE06 adds to the blank is taken from a blank with eight. No cell was tested for whether bonds still join the silica to the hafnia.", "check_against_measurements": "At this dose the method failed its check. With La, Al and Y, mean shifts from the blank were 0.165 V off, where predicting no shift gives 0.166, though the three came out in the measured order. From the stack with no layer, which wasn't the check's zero, they were 0.05 V off. The measured values were interpolated or scaled from other doses, and the other elements and quantities are unchecked at this one. No measured shift was compared for Ca. No measured shift was compared for Nb.", "limits": "There is no silicon channel, gate metal or fixed charge, and the layer was put at the interface by hand. The potentials have no explicit long-range electrostatics. PET-MAD's energies favour large dipoles more than r²SCAN's do, so it probably exaggerates differences between layers. The slab's free faces can set its gap. The melt's height is fixed by an assumed volume for each oxide, which the added thickness mostly repeats.", "note": "This is one small glass. Its step scatters from glass to glass by 0.6 to 1.2 V, depending on the layer, so only the mean of many is a prediction. A state's shares are as the DFT code divides it among the atoms, and another division would give other shares.", "zero_of_the_shifts": "The blank only adds HfO₂ to HfO₂, which should shift nothing, yet its vacuum step lies 0.21 ± 0.05 V from that of the stack with no layer, for an unknown cause. So the zero of these shifts is unsure by about that much, and those from the blank were mostly more negative than the measured ones.", "threshold_shift_of_all_cells_V": {"mean": -0.224, "standard_error": 0.067, "cells": 128, "mean_from_the_stack_with_no_layer": -0.011}, "r2SCAN": {"vacuum_step_hafnia_less_silica_eV": -2.925, "slab_gap_eV": 2.924, "highest_filled_state_shares": {"O": 0.94, "Si": 0.03, "Hf": 0.0, "Nb": 0.0, "Ca": 0.02}, "lowest_empty_state_shares": {"O": 0.39, "Si": 0.0, "Hf": 0.6, "Nb": 0.01, "Ca": 0.0}, "threshold_shift_V": 2.266, "largest_force_left_eV_per_angstrom": 0.104, "dopants": {"Ca": {"effective_coordination_number": 3.29, "oxygen_bond_angstrom": 2.228, "share_of_its_oxygens_on_Si": 0.71, "share_of_its_oxygens_on_Hf": 0.43}, "Nb": {"effective_coordination_number": 4.74, "oxygen_bond_angstrom": 1.909, "share_of_its_oxygens_on_Si": 0.56, "share_of_its_oxygens_on_Hf": 0.33}}, "Si_O_Si_bridges": 41, "oxygens_on_one_Si": 14, "O_O_bonds": 0}, "structure_from_the_learned_potentials": {"cell_angstrom": [10.5, 10.5, 28.0], "elements": "O O Si O O Si O O O O Si Si O Si O O Si Si Si O Si O O O Si Si O O O O Si Si O O O O Si O O O O O Si O Si Si O Si O O O O Si O O O O O O O O Si O Si Si Si O O Si O O O O O Hf O O O O O O Hf Hf Hf Hf O Hf Hf O O O O O O O Hf O Hf O O O O O O Hf O Hf Hf O O Hf O Hf O O O O O Hf Hf Hf O O Hf O O O Hf O O O Hf Hf O O Hf O O O O Hf Hf O O O O Nb Ca O O O Nb O O Ca", "tags": "10011100110111100111001010010100011010000001010000110001011001111111010121122121211112211111222221211221122211222122111111112222111221221211222211111111111", "positions_angstrom": [[8.823, 3.494, 9.637], [4.109, 6.675, 7.426], [1.584, 4.051, 7.949], [7.607, 6.165, 13.331], [7.244, 6.042, 10.862], [1.971, 3.006, 10.609], [2.352, 7.379, 5.672], [8.678, 5.124, 7.566], [2.983, 1.975, 9.924], [8.531, 2.146, 11.815], [1.629, 8.667, 6.393], [8.456, 5.971, 11.931], [0.806, 8.286, 13.282], [2.101, 8.543, 9.583], [5.608, 1.904, 15.405], [1.655, 8.47, 8.019], [7.398, 9.168, 8.482], [3.343, 6.645, 11.505], [6.255, 10.096, 10.998], [2.889, 3.977, 14.428], [3.836, 0.393, 6.251], [2.869, 3.189, 7.481], [1.734, 6.292, 11.796], [0.127, 3.354, 7.785], [1.53, 4.027, 15.284], [7.943, 5.652, 6.202], [7.91, 9.407, 5.382], [0.808, 8.395, 10.517], [6.96, 10.434, 7.562], [3.244, 7.503, 10.103], [5.672, 6.67, 7.845], [6.789, 10.482, 5.941], [5.194, 10.15, 5.701], [2.707, 9.997, 9.829], [3.808, 7.237, 12.932], [5.534, 3.272, 6.607], [0.602, 7.544, 11.896], [0.074, 8.82, 5.905], [6.182, 8.06, 8.541], [6.534, 6.389, 6.514], [7.602, 4.289, 5.33], [2.514, 9.981, 5.999], [3.943, 3.288, 6.251], [5.164, 0.442, 10.126], [9.007, 8.393, 6.108], [4.4, 0.862, 15.18], [3.984, 0.674, 7.856], [2.973, 6.073, 6.42], [8.116, 2.613, 7.232], [3.692, 1.853, 5.497], [0.442, 2.557, 10.913], [1.83, 4.25, 9.563], [9.042, 3.619, 8.08], [3.614, 4.779, 5.597], [7.008, 1.477, 5.297], [4.508, 5.525, 11.108], [8.846, 6.849, 5.555], [2.58, 3.222, 12.074], [9.321, 4.59, 11.913], [8.65, 8.45, 7.706], [5.913, 5.393, 8.814], [3.734, 0.642, 9.439], [6.485, 0.714, 12.239], [9.479, 3.198, 11.083], [3.459, 2.902, 13.364], [5.943, 5.168, 10.423], [9.537, 7.109, 11.73], [6.33, 3.628, 10.859], [7.038, 2.917, 6.066], [7.534, 9.8, 9.971], [1.665, 5.462, 7.171], [3.35, 1.388, 14.069], [0.528, 5.986, 22.697], [9.838, 4.208, 17.354], [2.802, 4.172, 18.561], [8.168, 7.727, 20.688], [5.448, 0.732, 20.883], [1.539, 2.432, 18.848], [8.212, 2.476, 22.643], [4.03, 9.502, 18.9], [0.522, 2.486, 22.702], [5.094, 9.421, 17.152], [2.601, 7.659, 18.514], [10.488, 6.172, 16.971], [5.368, 6.059, 17.347], [0.521, 9.489, 22.703], [6.92, 4.227, 22.27], [8.062, 7.604, 18.618], [9.066, 9.505, 19.033], [3.911, 0.859, 16.831], [6.872, 5.873, 18.682], [5.877, 6.146, 15.371], [8.168, 4.225, 20.685], [8.212, 9.472, 22.649], [5.447, 4.232, 20.88], [1.67, 7.737, 22.274], [0.197, 0.734, 20.886], [2.646, 0.755, 18.568], [2.918, 7.743, 20.688], [4.107, 2.381, 18.975], [9.338, 0.724, 17.057], [8.168, 0.724, 20.69], [5.447, 7.735, 20.882], [9.37, 2.441, 19.028], [5.499, 2.52, 17.321], [0.195, 7.737, 20.887], [4.332, 2.482, 21.169], [6.918, 7.727, 22.273], [4.835, 9.778, 15.121], [6.906, 2.604, 18.763], [1.668, 0.737, 22.278], [8.217, 5.971, 22.643], [9.583, 2.481, 21.172], [9.326, 7.899, 17.092], [5.771, 2.48, 22.697], [2.963, 9.488, 22.648], [0.381, 2.905, 15.16], [1.341, 0.577, 16.987], [8.178, 4.227, 18.513], [0.088, 9.53, 17.472], [0.23, 2.366, 17.164], [1.448, 9.443, 18.946], [1.095, 5.595, 15.358], [8.07, 0.879, 18.618], [2.919, 4.235, 20.684], [2.968, 5.987, 22.638], [2.966, 2.49, 22.646], [9.585, 5.981, 21.171], [3.958, 7.609, 16.963], [1.297, 7.959, 16.842], [4.032, 6.053, 19.043], [9.581, 9.484, 21.175], [6.917, 0.727, 22.275], [6.388, 0.375, 17.674], [5.775, 5.98, 22.694], [4.335, 5.984, 21.166], [6.944, 4.093, 16.745], [0.197, 4.232, 20.886], [1.57, 5.874, 18.377], [5.825, 8.769, 11.69], [1.673, 4.234, 22.272], [4.331, 9.484, 21.173], [5.77, 9.48, 22.701], [2.918, 0.741, 20.691], [6.478, 8.051, 17.471], [7.499, 3.464, 13.929], [6.738, 2.56, 12.384], [2.276, 7.468, 14.547], [1.966, 3.617, 16.814], [9.368, 6.059, 18.988], [5.001, 3.102, 13.051], [7.402, 5.054, 14.945], [8.845, 5.79, 15.716], [4.407, 4.268, 17.255], [5.811, 7.842, 13.556]]}, "structure_after_r2SCAN": {"cell_angstrom": [10.5, 10.5, 28.0], "elements": "O O Si O O Si O O O O Si Si O Si O O Si Si Si O Si O O O Si Si O O O O Si Si O O O O Si O O O O O Si O Si Si O Si O O O O Si O O O O O O O O Si O Si Si Si O O Si O O O O O Hf O O O O O O Hf Hf Hf Hf O Hf Hf O O O O O O O Hf O Hf O O O O O O Hf O Hf Hf O O Hf O Hf O O O O O Hf Hf Hf O O Hf O O O Hf O O O Hf Hf O O Hf O O O O Hf Hf O O O O Nb Ca O O O Nb O O Ca", "tags": "10011100110111100111001010010100011010000001010000110001011001111111010121122121211112211111222221211221122211222122111111112222111221221211222211111111111", "positions_angstrom": [[8.807, 3.516, 9.642], [4.109, 6.675, 7.426], [1.584, 4.051, 7.949], [7.634, 6.081, 13.409], [7.211, 5.943, 10.943], [1.952, 2.97, 10.607], [2.352, 7.379, 5.672], [8.678, 5.124, 7.566], [3.019, 1.979, 9.942], [8.481, 2.097, 11.774], [1.629, 8.667, 6.393], [8.447, 5.891, 11.98], [0.817, 8.186, 13.303], [2.059, 8.547, 9.589], [5.568, 1.781, 15.455], [1.655, 8.47, 8.019], [7.398, 9.168, 8.482], [3.328, 6.614, 11.488], [6.229, 10.01, 10.988], [2.852, 3.859, 14.467], [3.836, 0.393, 6.251], [2.869, 3.189, 7.481], [1.725, 6.237, 11.78], [0.127, 3.354, 7.785], [1.494, 3.873, 15.324], [7.943, 5.652, 6.202], [7.91, 9.407, 5.382], [0.77, 8.342, 10.529], [6.96, 10.434, 7.562], [3.225, 7.538, 10.134], [5.672, 6.67, 7.845], [6.789, 10.482, 5.941], [5.194, 10.15, 5.701], [2.596, 10.031, 9.829], [3.798, 7.161, 12.936], [5.534, 3.272, 6.607], [0.585, 7.481, 11.903], [0.074, 8.82, 5.905], [6.182, 8.06, 8.541], [6.534, 6.389, 6.514], [7.602, 4.289, 5.33], [2.514, 9.981, 5.999], [3.943, 3.288, 6.251], [5.099, 0.308, 10.136], [9.007, 8.393, 6.108], [4.356, 0.749, 15.208], [3.984, 0.674, 7.856], [2.973, 6.073, 6.42], [8.116, 2.613, 7.232], [3.692, 1.853, 5.497], [0.417, 2.509, 10.881], [1.824, 4.226, 9.574], [9.042, 3.619, 8.08], [3.614, 4.779, 5.597], [7.008, 1.477, 5.297], [4.475, 5.489, 11.076], [8.846, 6.849, 5.555], [2.51, 3.144, 12.11], [9.312, 4.511, 11.963], [8.65, 8.45, 7.706], [5.913, 5.393, 8.814], [3.695, 0.613, 9.43], [6.425, 0.65, 12.225], [9.456, 3.153, 11.07], [3.423, 2.806, 13.373], [5.914, 5.117, 10.409], [9.518, 7.036, 11.767], [6.252, 3.551, 10.811], [7.038, 2.917, 6.066], [7.526, 9.782, 9.981], [1.665, 5.462, 7.171], [3.326, 1.292, 14.087], [0.461, 5.841, 22.741], [9.826, 4.062, 17.446], [2.743, 4.028, 18.594], [8.101, 7.582, 20.733], [5.381, 0.587, 20.928], [1.483, 2.294, 18.892], [8.146, 2.33, 22.687], [3.972, 9.365, 18.935], [0.456, 2.341, 22.746], [5.036, 9.29, 17.183], [2.551, 7.515, 18.547], [10.432, 6.03, 17.006], [5.321, 5.931, 17.381], [0.454, 9.344, 22.748], [6.853, 4.082, 22.314], [8.014, 7.465, 18.658], [9.026, 9.36, 19.082], [3.851, 0.728, 16.857], [6.833, 5.727, 18.704], [5.824, 6.002, 15.408], [8.101, 4.08, 20.729], [8.145, 9.327, 22.693], [5.38, 4.087, 20.924], [1.603, 7.592, 22.319], [0.131, 0.589, 20.93], [2.591, 0.622, 18.609], [2.851, 7.598, 20.732], [4.054, 2.23, 19.024], [9.278, 0.585, 17.102], [8.101, 0.579, 20.734], [5.38, 7.59, 20.926], [9.314, 2.286, 19.082], [5.456, 2.382, 17.371], [0.128, 7.592, 20.932], [4.265, 2.338, 21.214], [6.852, 7.582, 22.317], [4.802, 9.667, 15.156], [6.86, 2.459, 18.81], [1.601, 0.592, 22.322], [8.15, 5.826, 22.688], [9.516, 2.336, 21.216], [9.265, 7.762, 17.132], [5.704, 2.335, 22.741], [2.897, 9.343, 22.692], [0.327, 2.77, 15.207], [1.296, 0.431, 17.04], [8.128, 4.081, 18.537], [0.043, 9.384, 17.509], [0.175, 2.214, 17.191], [1.384, 9.296, 18.994], [1.046, 5.436, 15.423], [8.019, 0.73, 18.657], [2.852, 4.09, 20.728], [2.902, 5.842, 22.683], [2.899, 2.345, 22.69], [9.518, 5.836, 21.215], [3.905, 7.474, 16.992], [1.25, 7.809, 16.892], [3.986, 5.93, 19.091], [9.514, 9.339, 21.219], [6.85, 0.582, 22.319], [6.323, 0.234, 17.739], [5.708, 5.836, 22.738], [4.269, 5.839, 21.21], [6.908, 3.931, 16.783], [0.13, 4.087, 20.93], [1.528, 5.724, 18.418], [5.872, 8.676, 11.711], [1.606, 4.089, 22.317], [4.264, 9.339, 21.217], [5.703, 9.335, 22.745], [2.851, 0.596, 20.735], [6.408, 7.923, 17.556], [7.439, 3.357, 13.922], [6.684, 2.483, 12.322], [2.248, 7.257, 14.542], [1.944, 3.446, 16.846], [9.314, 5.923, 19.038], [4.962, 3.029, 13.065], [7.35, 4.91, 14.963], [8.786, 5.607, 15.811], [4.365, 4.136, 17.321], [5.801, 7.747, 13.562]]}, "run_times": ["melt and quench of 2 cells with the learned potential PET-MAD, 64 runs (155 atoms): 2,238 to 5,243 s each on 4 vCPUs (AMD EPYC, Intel Xeon).", "r²SCAN relaxation, 128 runs (155 atoms): 98 to 640 s each on 16 vCPUs (AMD EPYC, Intel Xeon).", "HSE06 single point, 4 runs (155 atoms): 400 to 647 s each on 16 vCPUs (AMD EPYC)."]}